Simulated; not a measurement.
{"formula": "Ca2MgP2", "space_group": "Cmc2_1", "property": "elastic stiffness", "method": {"name": "r²SCAN, from the stresses under strains of about 1% with the atoms relaxed, at 0 K", "program": "dft", "known_error": "In our tests of r²SCAN on semiconductors and insulators without moments, the bulk modulus was typically 6% from the measured one (167 crystals), and the shear modulus 4%, mostly too high (57)."}, "notes": ["The constants are the independent ones, in Voigt's notation, with x along a and y in the plane of a and b.", "The first three moduli are a polycrystal's, as Hill's means of Reuss's and Voigt's bounds, and they give the sound speeds and the Debye temperature. The hydrostatic bulk modulus is a single crystal's, in the limit of zero pressure. The minimum conductivity is Cahill's estimate of what vibrations alone would carry in the same solid fully disordered, at high temperature, and isn't the crystal's.", "An elastically stable crystal can still have unstable vibrations.", "The remaining notes are on the crystal's structure and ground state.", "The gap in r²SCAN is typically 20 to 30% too narrow, by our tests."], "values": {"bulk_modulus_GPa": 53.0, "shear_modulus_GPa": 35.2, "young_modulus_GPa": 86.4, "poisson_ratio": 0.23, "elastically_stable": true, "elastic_constants_GPa": {"C11": 123, "C12": 32.9, "C13": 31.4, "C22": 94.8, "C23": 35.2, "C33": 70.3, "C44": 34.7, "C55": 44.1, "C66": 39.6}, "density_g_per_cm3": 2.35, "hydrostatic_bulk_modulus_GPa": 51.8, "bulk_modulus_bounds_GPa": [51.8, 54.1], "shear_modulus_bounds_GPa": [34.1, 36.3], "universal_anisotropy_index": 0.37, "bulk_over_shear_modulus": 1.51, "young_moduli_along_x_y_z_GPa": [105, 74.5, 53.9], "linear_compressibilities_along_x_y_z_per_TPa": [4.2, 5.54, 9.58], "longitudinal_sound_speed_km_per_s": 6.53, "transverse_sound_speed_km_per_s": 3.87, "mean_sound_speed_km_per_s": 4.29, "debye_temperature_K": 445, "minimum_lattice_thermal_conductivity_W_per_m_K": 0.97}, "structure": {"cell": {"a": 4.175, "b": 15.83, "c": 7.132}, "sites": [["Ca", "4a", 0, 0.0371, 0], ["Ca", "4a", 0, 0.2021, 0.3394], ["Mg", "4a", 0, 0.4029, 0.1541], ["P", "4a", 0, 0.1757, 0.7454], ["P", "4a", 0, 0.44, 0.7952]], "relaxed_in": "r²SCAN", "starting_structure": "a calculated one, made by putting other elements into a structure from the Materials Project or the Crystallography Open Database and relaxing it with the learned potential PET-OMat"}, "ground_state": {"method": "r²SCAN", "program": "dft", "energy_above_hull_meV_per_atom": 0, "magnetic_order": "none"}, "run_times": {"this_property": ["r²SCAN relaxation in a fixed cell for the elastic constants, 6 runs (10 atoms, 80 k-points): from 12 s (3 steps) to 18 s (4 steps) on 16 vCPUs (AMD EPYC), summing to 89 s.", "r²SCAN relaxation in a fixed cell for the elastic constants (10 atoms, 80 k-points, 2 steps): 23 s on 4 vCPUs (AMD EPYC).", "Together these used 25 vCPU-minutes."]}}